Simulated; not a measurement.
{"formula": "Pd2MnGe", "space_group": "Fm-3m", "property": "magnetic moments under pressure", "method": {"name": "r²SCAN, from cells of slightly less and more volume with the shape and atoms relaxed, at 0 K", "program": "dft", "known_error": "In our tests of r²SCAN on three strongly magnetic metals, the net moment's fall with pressure was within 12% of the measured one in two of them, but three times too small in YFe₂, and in 29 crystals whose d ln m/d ln V was 1 or more, another meta-GGA found no magnetic order in half, and typically differed by a factor of two in the rest."}, "notes": ["The remaining notes are on the crystal's structure and ground state.", "r²SCAN can give a metal moments that are too large, or that the real one lacks, and can choose the wrong order."], "structure": {"cell": {"a": 6.187}, "sites": [["Pd", "8c", 0.25, 0.25, 0.25], ["Mn", "4a", 0, 0, 0], ["Ge", "4b", 0.5, 0.5, 0.5]], "relaxed_in": "r²SCAN", "starting_structure": "a calculated one from the Materials Project"}, "values": {"log_moment_slope_with_log_volume": 0.33, "hydrostatic_bulk_modulus_GPa": 149}, "ground_state": {"method": "r²SCAN", "program": "dft", "energy_above_hull_meV_per_atom": 63, "magnetic_order": "ferromagnetic"}, "notes_on_the_results": {"notes": ["With 2% less and more volume (steps of 0.02 in ln V), and the shape and atoms relaxed, in the same magnetic order, the pressure changes by +3.13 and −2.82 GPa, which is a bulk modulus of 149 GPa.", "The integral of the spin density's size, which is 1.16 μB per atom, changes by −0.67% when squeezed and by +0.65% when stretched, so d ln m/d ln V is 0.33. The net moment changes by −0.029 and +0.030 μB per formula unit."]}, "run_times": {"this_property": ["r²SCAN relaxation in a fixed cell, 3 runs (4 atoms, 15×15×15 k-mesh, spin-polarised, 1 step): 6 to 7 s each on 16 vCPUs (AMD EPYC), summing to 20 s."]}}